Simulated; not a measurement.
{"formula": "BaAl(BO3)F2", "space_group": "P-62c", "property": "point defect", "of": {"defect": "Si on Al's site"}, "method": {"name": "DD-RSH-CAM supercell at one k-point, with the atoms held where r²SCAN left them after a search in PBEsol, and corrected for its size", "program": "VASP 6.6.1, with our DFT code for the band gap and the permittivities, and pydefect 0.10.1 for the correction", "known_error": "Seventeen donors' levels were 0.19 eV from measured ones on average, but the six deeper than 0.1 eV were 0.4 off and the worst 1.7."}, "notes": ["Charges from +1 to −3 were calculated, in a supercell of 64 atoms whose images lie 9.8 Å apart. There, at one mean-value k-point, away from Γ, VASP relaxed 20 defect structures with PBEsol, and then, with r²SCAN, the best at each charge that the defect held. A relaxation stops, often at its first step in the second functional, once it is predicted to gain under 4 meV more in the first or 8 meV in the second, and that gain is counted. One that runs out of steps may have up to 50 meV left. The size correction (after Kumagai and Oba) uses a static permittivity of 8.7 to 9.3 by axis.", "Only the nearest neighbours are listed, so longer bonds may be left out.", "In our tests on nine oxides of Zn, Cd or main-group metals, DD-RSH-CAM's gap was always wider than the measured one, by 0.7 eV on average. So this gap may be too wide, and levels may lie nearer one edge or both than is given.", "The remaining notes are on the crystal's structure and ground state.", "The gap in r²SCAN is typically 20 to 30% too narrow, by our tests."], "caution": "Some of these results are doubtful; see the notes after them.", "structure": {"cell": {"a": 4.887, "c": 9.373}, "sites": [["Ba", "2a", 0, 0, 0], ["Al", "2c", "1/3", "2/3", 0.25], ["B", "2d", "2/3", "1/3", 0.25], ["O", "6h", 0.3829, 0.0555, 0.25], ["F", "4f", "1/3", "2/3", 0.0538]], "relaxed_in": "r²SCAN", "starting_structure": "a measured one from the Crystallography Open Database"}, "values": {"host_band_gap_eV": 10.95, "stable_charges": null, "transition_levels": [{"charges": "+1/-1", "above_valence_band_eV": 8.39, "below_conduction_band_eV": 2.56}, {"charges": "-1/-3", "above_valence_band_eV": null, "below_conduction_band_eV": null}]}, "ground_state": {"method": "r²SCAN", "program": "our DFT code", "energy_above_hull_meV_per_atom": 0, "magnetic_order": "none"}, "notes_on_the_results": {"notes": ["VASP then ran DD-RSH-CAM on five of the defect's structures and on the perfect cell, with the atoms held. Those are the states that were stable in r²SCAN or might become so, and the hybrid hasn't tested any other charge. The valence-band top is the perfect cell's highest level, moved by r²SCAN's step from its k-point to the true top, and the gap of 10.9 eV is DD-RSH-CAM's by our DFT code. DD-RSH-CAM's share of exact exchange falls from 100% at short range to 38% at long range, which is the inverse of the crystal's electronic permittivity, and is half way between at 0.3 Å.", "The study in r²SCAN has these doubts. At a charge of −3, but for the move of the conduction-band bottom to HSE06's, electrons are bound hardly more deeply than in the perfect crystal, if at all, and may lie on the host. So that charge isn't counted. Whether a charge more negative than −1 is stable isn't known, since that turns on an energy that this method can't give. The hybrid ran only on its structures, so a level beside a charge of −3 isn't settled here either.", "As the Fermi level rises through the gap, the defect's charge seems to go from +1 to −1, then −3. (+1/−1) lies 8.39 eV above the valence-band top and 2.56 eV below the conduction-band bottom. It takes more than one electron at once (negative U), and there the charge 0 lies 1.09 eV higher. (−1/−3) isn't settled, and came out 9.15 eV above the valence-band top and 1.80 eV below the conduction-band bottom. It takes more than one electron at once, but there the charge −2 lies 0.04 eV higher, so near that a negative U isn't shown.", "Counting from the valence-band top, the study from r²SCAN's energies, in HSE06's gap of 8.3 eV, has (+1/−1) at 6.45 eV; (−1/−3) at 7.18 eV. That puts (+1/−1) 1.85 eV and (−1/−3) 1.13 eV below HSE06's conduction-band bottom. Not all of that study's levels are settled.", "At a charge of +1, it has 3 O at 1.66 Å and 2 F at 1.75 Å, where Al had 3 O at 1.79 Å and 2 F at 1.84 Å. At a charge of −1, it has 2 O at 1.71 to 1.75 Å and 1 F at 1.76 Å, where Al had 3 O at 1.79 Å and 2 F at 1.84 Å (of which 1 O is now 2.68 Å away and 1 F is now 2.80 Å away), and one F atom has moved 1.1 Å away from the defect's site. At a charge of −3, it has 2 O at 1.74 to 1.83 Å and 1 B at 2.12 Å, where Al had 3 O at 1.79 Å and 2 F at 1.84 Å (of which 1 O is now 3.13 Å away and 2 F are now 2.73 to 3.12 Å away), and lies 0.5 Å off the site, and 2 O atoms have moved 1.0 to 1.2 Å off their sites.", "At a charge of −2, DD-RSH-CAM leaves a force of 1.2 eV/Å, net of any in the perfect cell, on an atom of a localised state that misses being stable by 0.04 eV, so that state might gain up to some tenths of an eV by relaxing.", "The remaining notes are on the crystal's structure and ground state.", "The crystal's relaxation began in space group P-6 with 16 atoms in the primitive cell, and ended within 0.03 Å of the higher symmetry of space group P-62c."]}, "run_times": {"this_property": ["Our DFT code, r²SCAN DFPT permittivity and Born charges with their ground state (16 atoms, 75 k-points, further k-points of its own for the field's response): 13 s on 16 vCPUs (AMD EPYC).", "Our DFT code, RPA@r²SCAN dielectric matrix at one q-point with its ground state (16 atoms, 4 k-points, 809 empty bands, 150 eV screening cutoff): 9 s on 16 vCPUs (AMD EPYC).", "Our DFT code, DD-RSH-CAM single point (16 atoms, 32 k-points): 23 s on 16 vCPUs (AMD EPYC).", "Our DFT code, DD-RSH-CAM's screened stand-in single point with band energies (16 atoms, 32 k-points, bands at 2 k-points): 34 s on 16 vCPUs (AMD EPYC).", "Our DFT code, r²SCAN single point (16 atoms, 75 k-points): 14 s on 4 vCPUs (AMD EPYC).", "Our DFT code, HSE06 single point with band energies (16 atoms, 32 k-points, bands at 2 k-points): 30 s on 16 vCPUs (AMD EPYC).", "Our DFT code, r²SCAN single point with band energies (16 atoms, 108 k-points, bands at 4 k-points): 13 s on 4 vCPUs (AMD EPYC).", "Our DFT code, r²SCAN DFPT Γ-point phonons, permittivity and Born charges with their ground state (16 atoms, 75 k-points, further k-points of its own for the field's response): 26 s on 16 vCPUs (AMD EPYC).", "pydefect, finite-size charge corrections, 26 runs: 2 to 4 s each on 4 vCPUs (AMD EPYC), summing to 71 s.", "Its runs, timed or not, include those on the perfect crystal, and the semilocal search for the defect's structures."]}}